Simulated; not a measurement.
{"formula": "KLi2VS4", "space_group": "Ama2", "property": "refractive index and optical absorption", "method": {"name": "r²SCAN+rVV10 by independent particles, moved to HSE06's gap, without excitons, local fields, phonons or spin–orbit coupling", "program": "dft", "known_error": "In our tests on 54 crystals with direct gaps over 1.2 eV, it missed the refractive index measured below the gap by 3% on average, while Abbe numbers were about a quarter too high, and absorption near the edge was often only half the measured."}, "notes": ["The onsets share the error of HSE06's gap. We have no test on such crystals, and in our tests on other compounds of early transition metals HSE06 was usually wider than the measured gap, mostly an edge of absorption, by 0.4 to 1.0 eV.", "Coordinates of k are in the reciprocal axes of the conventional cell.", "The remaining notes are on the crystal's structure and ground state.", "The gap in r²SCAN+rVV10 is typically 20 to 30% too narrow, by our tests."], "structure": {"cell": {"a": 7.279, "b": 18.375, "c": 5.731}, "sites": [["K", "4b", 0.25, 0.1875, 0], ["Li", "4a", 0, 0, 0.2988], ["Li", "4b", 0.25, 0.3908, 0.233], ["V", "4b", 0.25, 0.3793, 0.7329], ["S", "4b", 0.25, 0.2896, 0.5009], ["S", "4b", 0.25, 0.4796, 0.5341], ["S", "8c", 0.0099, 0.3776, 0.9513]], "relaxed_in": "r²SCAN+rVV10", "starting_structure": "a guess, made by putting other elements into another crystal's structure, and relaxing or resizing it with learned potentials"}, "values": {"refractive_index_at_long_wavelengths": 2.17, "electronic_permittivity": 4.72, "refractive_index_at_589_nm": 2.37, "refractive_index_at_589_nm_by_polarisation": {"along a": 2.34, "along b": 2.36, "along c": 2.41}, "birefringence_at_long_wavelengths": 0.03, "birefringence_at_589_nm": 0.076, "abbe_number": null, "onset_of_direct_absorption_at_1_per_μm_eV": 2.64, "onset_above_band_gap_eV": 0.2, "onset_of_direct_absorption_at_10_per_μm_eV": 2.99, "direct_absorption_at_589_nm_per_μm": 0, "efficiency_of_an_ideal_solar_cell_0.5_μm_thick_by_direct_absorption_percent": 9.1}, "ground_state": {"method": "r²SCAN+rVV10", "program": "dft", "energy_above_hull_meV_per_atom": 19, "magnetic_order": "none"}, "notes_on_the_results": {"notes": ["Every transition is moved up by 0.78 eV, which makes the least direct gap 2.45 eV, as in HSE06. That is also its band gap.", "The transition across r²SCAN+rVV10's least direct gap, at the zone-boundary point k = (0, 1, 0), is forbidden or nearly so: its Kane energy 2|p|²/m is under 0.01 eV. The first transition at that point whose mean Kane energy is 1 eV or more lies 2.43 eV higher.", "Some polarisation reaches 1 per μm at 2.62 eV, and at 2.87 eV all of them do, a spread of 0.24 eV. By axis, it is first reached at 2.87 eV along a, 2.86 eV along b and 2.62 eV along c.", "Up to 9 eV, the mean ε₂, smoothed by 0.1 eV, has peaks of 4.8 at 3.5 eV, 5.5 at 4.2 eV and 6.4 at 5.8 eV.", "The mean index rises by 0.2499 from 656 to 486 nm, for an Abbe number of 5.5, which doesn't count, since the crystal absorbs at or near those wavelengths.", "Sunlight (AM1.5G) offers 6.9 mA/cm² above the band gap of 2.45 eV, of which a film 500 nm thick on a mirror, with no reflection at its front, absorbs 4.6. With only the radiative loss of a perfect absorber with that gap, a film's efficiency would be 9.1%."]}, "run_times": {"this_property": ["HSE06 single point with band energies (16 atoms, 36 k-points, bands at 3 k-points): 30 s on 16 vCPUs (Intel Xeon).", "r²SCAN+rVV10 single point with independent-particle optics (16 atoms, 48 k-points, 133 bands, k·p interpolation between the k-points): 1.9 min on 4 vCPUs (Intel Xeon).", "r²SCAN+rVV10 single point with independent-particle optics (16 atoms, 48 k-points, 1 k-point for the optics, 38 empty bands): 79 s on 4 vCPUs (Intel Xeon).", "Together these used 21 vCPU-minutes."]}}